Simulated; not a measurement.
{"formula": "Ba4Ru3PoO12", "space_group": "C2/m", "property": "electric field gradients and quadrupole couplings", "method": {"name": "r²SCAN", "program": "dft", "known_error": "In our tests on 74 crystals, none a known magnet or with a U, 83 quadrupole couplings lay typically 10% from the measured ones, but small ones can be far off, and in four salts with nearly degenerate d orbitals Fe's Mössbauer splittings were mostly 1.6 to 3 times too large."}, "notes": ["The gradients are for atoms at rest. Vzz is the tensor's principal value of largest size. A coupling is the size of eQVzz/h, for the isotope's tabulated quadrupole moment Q (Stone, IAEA, INDC(NDS)-0833, 2021). A site's number counts its element's sites in the structure's order.", "Spin–orbit coupling is left out, which can move the gradients at and beside Po. In our tests it moved some heavy elements' by next to nothing, and Bi's in Bi₂Se₃ by over half.", "We haven't compared a gradient at Po with measurement, so the known error doesn't cover it.", "The gradients are those of the magnetic state, whose order, uneven filling of the orbitals or slight distortion can give a site a gradient or an asymmetry that the structure's symmetry forbids. Where it makes a site's atoms differ, the largest is given. An NQR line leaves out the hyperfine field of that order, which would split it.", "The remaining notes are on the crystal's structure and ground state.", "Nearly all the compounds of Po from which the hull is built are copies of like elements' compounds, so a missing competing phase is likelier than usual.", "Without spin–orbit coupling, the gap in r²SCAN of a compound of Pb, Bi or Po can be far wider than the real one, as it is in PbTe and Bi₂Te₃.", "The magnetic orders were compared without spin–orbit coupling, which is strong on Ru, and can change which is lowest.", "r²SCAN can choose the wrong magnetic order, or give one to a crystal that really has none."], "caution": "Some of these results are doubtful; see the notes after them.", "structure": {"cell": {"a": 10.211, "b": 5.873, "c": 10.258, "beta": 107.35}, "sites": [["Ba", "4i", 0.2096, 0, 0.647], ["Ba", "4i", 0.3717, 0, 0.1052], ["Ru", "2a", 0, 0, 0], ["Ru", "4i", 0.0975, 0, 0.2574], ["Po", "2d", 0, 0.5, 0.5], ["O", "4i", 0.0994, 0, 0.8553], ["O", "4i", 0.2995, 0, 0.3443], ["O", "8j", 0.0715, 0.2368, 0.3852], ["O", "8j", 0.1225, 0.233, 0.1247]], "relaxed_in": "r²SCAN", "starting_structure": "a guess, made by putting other elements into another crystal's structure, with its cell estimated from like compounds, by learned potentials and a fit to DFT's volumes"}, "values": {"sites": {"Ba1": {"Vzz_1e21_V_per_m2": 2.04, "asymmetry": 0.9, "isotope": "137Ba", "quadrupole_coupling_size_MHz": 11.7, "highest_NQR_line_MHz": 6.57}, "Ba2": {"Vzz_1e21_V_per_m2": 7.35, "asymmetry": 0.81, "isotope": "137Ba", "quadrupole_coupling_size_MHz": 41.9, "highest_NQR_line_MHz": 23.2}, "Ru1": {"Vzz_1e21_V_per_m2": 11.1, "asymmetry": 0.12, "isotope": "101Ru", "quadrupole_coupling_size_MHz": 124, "highest_NQR_line_MHz": 37.1}, "Ru2": {"Vzz_1e21_V_per_m2": -6.47, "asymmetry": 0.06, "isotope": "101Ru", "quadrupole_coupling_size_MHz": 72.0, "highest_NQR_line_MHz": 21.6}, "Po": {"Vzz_1e21_V_per_m2": -5.42, "asymmetry": 0.3}, "O1": {"Vzz_1e21_V_per_m2": -4.99, "asymmetry": 0.53, "Vzz_axis": "along b", "isotope": "17O", "quadrupole_coupling_size_MHz": 3.09, "highest_NQR_line_MHz": 0.883}, "O2": {"Vzz_1e21_V_per_m2": 8.7, "asymmetry": 0.14, "Vzz_axis": "along its bonds to Po and Ru", "isotope": "17O", "quadrupole_coupling_size_MHz": 5.39, "highest_NQR_line_MHz": 1.61}, "O3": {"Vzz_1e21_V_per_m2": 8.95, "asymmetry": 0.19, "Vzz_axis": "along its bonds to Po and Ru", "isotope": "17O", "quadrupole_coupling_size_MHz": 5.54, "highest_NQR_line_MHz": 1.65}, "O4": {"Vzz_1e21_V_per_m2": -5.26, "asymmetry": 0.44, "Vzz_axis": "at 90° to its shortest bond (to Ru)", "isotope": "17O", "quadrupole_coupling_size_MHz": 3.26, "highest_NQR_line_MHz": 0.944}}}, "ground_state": {"method": "r²SCAN", "program": "dft", "energy_above_hull_meV_per_atom": 13, "magnetic_order": "antiferromagnetic"}, "notes_on_the_results": {"notes": ["By Löwdin's projections, O2's p orbital along the axis of Vzz holds 1.51 electrons, and the two across it 1.74 each on average; O3's p orbital along the axis of Vzz holds 1.50 electrons, and the two across it 1.75 each on average; O4's p orbital along the axis of Vzz holds 1.71 electrons, and the two across it 1.59 each on average. These counts move charge from anions to cations, so they compare only between sites with like neighbours, and to about 0.03 electron. In our tests such counts followed large changes of a gradient, but not always those of about 10%.", "Where the asymmetry is near 1, Vzz's sign and axis say little.", "The remaining notes are on the crystal's structure and ground state.", "The crystal's relaxation began in space group R-3m with 20 atoms in the primitive cell, and didn't keep that symmetry.", "The ground state's band edges weren't searched for again with spin–orbit coupling, so its gap with that may be too wide."]}, "run_times": {"this_property": ["r²SCAN single point with electric field gradients (40 atoms, 72 k-points, spin-polarised): 2.2 min on 16 vCPUs (Intel Xeon).", "r²SCAN single point (40 atoms, 72 k-points, spin-polarised): 2.1 min on 16 vCPUs (Intel Xeon).", "Together these used 70 vCPU-minutes."]}}